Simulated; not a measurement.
{"formula": "K4TiS4", "space_group": "P4_2/nmc", "property": "refractive index and optical absorption", "method": {"name": "r²SCAN+rVV10 by independent particles, moved to HSE06's gap, without excitons, local fields, phonons or spin–orbit coupling", "program": "dft", "known_error": "In our tests on 54 crystals with direct gaps over 1.2 eV, it missed the refractive index measured below the gap by 3% on average, while Abbe numbers were about a quarter too high, and absorption near the edge was often only half the measured."}, "notes": ["The onsets share the error of HSE06's gap. In our tests on 150 semiconductors to which it gave 1 to 4 eV, HSE06 missed the measured gap by 0.3 eV on average, and was up to about 1 eV too narrow in ionic ones.", "The remaining notes are on the crystal's structure and ground state.", "The gap in r²SCAN+rVV10 is typically 20 to 30% too narrow, by our tests."], "caution": "The crystal's structure or ground state is in some doubt; see the notes after the results.", "structure": {"origin_choice": 2, "cell": {"a": 8.766, "c": 6.811}, "sites": [["K", "8g", 0.25, 0.028, 0.6006], ["Ti", "2a", 0.75, 0.25, 0.75], ["S", "8g", 0.25, 0.537, 0.061]], "relaxed_in": "r²SCAN+rVV10", "starting_structure": "a calculated one from the Alexandria database"}, "values": {"refractive_index_at_long_wavelengths": 1.94, "electronic_permittivity": 3.76, "refractive_index_at_589_nm": 2.03, "refractive_index_at_589_nm_by_polarisation": {"across c": 2.03, "along c": 2.02}, "birefringence_at_long_wavelengths": 0.005, "birefringence_at_589_nm": 0.007, "abbe_number": 13, "onset_of_direct_absorption_at_1_per_μm_eV": 3.87, "onset_above_band_gap_eV": 0.13, "onset_of_direct_absorption_at_10_per_μm_eV": 3.93, "direct_absorption_at_589_nm_per_μm": 0, "efficiency_of_an_ideal_solar_cell_0.5_μm_thick_by_direct_absorption_percent": 0.1}, "ground_state": {"method": "r²SCAN+rVV10", "program": "dft", "energy_above_hull_meV_per_atom": 13, "magnetic_order": "none"}, "notes_on_the_results": {"notes": ["Every transition is moved up by 0.84 eV, which makes the least direct gap 3.74 eV, as in HSE06. That is also its band gap.", "The transition across r²SCAN+rVV10's least direct gap, at Γ, is forbidden or nearly so: its Kane energy 2|p|²/m is under 0.01 eV. The first transition at that point whose mean Kane energy is 1 eV or more lies 0.22 eV higher.", "The polarisations' onsets lie close together: their spread, from where one reaches 1 per μm to where all do, is 0.02 eV.", "Up to 11 eV, the mean ε₂, smoothed by 0.1 eV, has 6 peaks, of which the lowest in energy and the most prominent are 5.9 at 4.1 eV, 4.4 at 5.9 eV, 5.7 at 6.6 eV and 3.3 at 8.5 eV.", "The remaining notes are on the crystal's structure and ground state.", "The crystal lies 13 meV per atom above another structure of this formula, one built by analogy with a form of K₄GeS₄, in space group P-43n."]}, "run_times": {"this_property": ["HSE06 single point (18 atoms, 16 k-points): 20 s on 16 vCPUs (Intel Xeon).", "r²SCAN+rVV10 single point with independent-particle optics (18 atoms, 36 k-points, 175 bands, k·p interpolation between the k-points): 98 s on 4 vCPUs (Intel Xeon).", "r²SCAN+rVV10 single point with independent-particle optics (18 atoms, 36 k-points, 1 k-point for the optics, 49 empty bands): 37 s on 4 vCPUs (Intel Xeon).", "Together these used 14 vCPU-minutes."]}}